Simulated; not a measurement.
{"formula": "C16H12I2", "space_group": "R-3m", "property": "Bader charges", "method": {"name": "r²SCAN+rVV10, with Bader's analysis of the density", "program": "our DFT code", "known_error": "In our tests on over 100 crystals, our DFT code's and VASP's mean charges of an element differed by 0.01 e in the median, and by about 0.3 e at most, in perchlorates, where our DFT code's match a calculation with all the electrons."}, "notes": ["Sites are numbered by element in the order of the structure's list, and are given only where an element's atoms differ by 0.05 e or more.", "A Bader charge is not an oxidation state: in a salt it's usually smaller, and in an alloy it also counts how the atoms share the space.", "Our own script averages the atoms' charges, and gives any maximum of the density on a bond between two like atoms of a non-metal or metalloid to those atoms.", "The values leave out spin–orbit coupling.", "The remaining notes are on the crystal's structure and ground state.", "In a crystal of molecules, the gap in r²SCAN+rVV10 was typically 35 to 45% narrower than by G₀W₀ in our tests."], "structure": {"cell": {"a": 8.641, "c": 15.485}, "sites": [["C", "6c", 0, 0, 0.0469], ["C", "6c", 0, 0, 0.2193], ["C", "18h", 0.0862, 0.9138, 0.1625], ["C", "18h", 0.0857, 0.9143, 0.8951], ["H", "18h", 0.1537, 0.8463, 0.9199], ["H", "18h", 0.1545, 0.8455, 0.1867], ["I", "6c", 0, 0, 0.3593]], "relaxed_in": "r²SCAN+rVV10", "starting_structure": "a measured one from the Crystallography Open Database"}, "values": {"mean_charges_e": {"C": -0.04, "H": 0.06, "I": -0.05}, "charges_of_unlike_sites_e": {"C1": 0.05, "C2": -0.16, "C3": -0.02, "C4": -0.03}, "mean_basin_volumes_Å3": {"C": 9.0, "H": 6.9, "I": 53.0}}, "ground_state": {"method": "r²SCAN+rVV10", "program": "our DFT code", "energy_above_hull_meV_per_atom": 524, "magnetic_order": "none"}, "notes_on_the_results": {"notes": ["The remaining notes are on the crystal's structure and ground state.", "Its volume ends 7% smaller than in the measured structure from which it began. The calculation leaves out thermal and zero-point expansion."]}, "run_times": {"this_property": ["Our DFT code, r²SCAN+rVV10 single point with Bader charges (30 atoms, 175 k-points): 11 s on 16 vCPUs (AMD EPYC)."]}}